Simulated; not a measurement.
{"formula": "Sr3(Se2O5)(SeO3)Cl2", "space_group": "Pnma", "property": "band gap", "method": {"name": "HSE06, without phonons or spin–orbit coupling, but for the values that name the coupling", "program": "dft", "known_error": "In our tests on crystals other than halides to which it gave 4 to 6 eV, HSE06 missed 14 measured band gaps by 0.4 eV on average, nearly always too narrow, and 28 edges of absorption by as much, either way."}, "notes": ["HSE06's band edges were sought on its k-mesh, at points where the ground state's bands lie at or near their edges, and where its own levels pointed to a narrower gap. So a place that symmetry doesn't fix is usually taken from those bands, and is only rough.", "Coordinates of k are in the reciprocal axes of the conventional cell."], "structure": {"cell": {"a": 11.61, "b": 5.533, "c": 17.444}, "sites": [["Sr", "4c", 0.0392, 0.25, 0.1991], ["Sr", "4c", 0.3673, 0.25, 0.5132], ["Sr", "4c", 0.3702, 0.25, 0.0762], ["Se", "4c", 0.128, 0.25, 0.8968], ["Se", "4c", 0.2567, 0.25, 0.6934], ["Se", "4c", 0.4458, 0.25, 0.8347], ["Cl", "4c", 0.103, 0.25, 0.5002], ["Cl", "4c", 0.2553, 0.25, 0.3052], ["O", "4c", 0.2007, 0.25, 0.9813], ["O", "4c", 0.4038, 0.25, 0.7332], ["O", "8d", 0.0312, 0.0109, 0.676], ["O", "8d", 0.0346, 0.0157, 0.9122], ["O", "8d", 0.216, 0.5178, 0.1343]], "relaxed_in": "r²SCAN", "starting_structure": "a calculated one from the Materials Project"}, "values": {"band_gap_eV": 4.93, "gap_type": "indirect", "valence_top_at": "near k = (0, 0.4, 0)", "conduction_bottom_at": "Γ", "least_direct_gap_eV": 5.08, "least_direct_gap_at": "Γ", "band_gap_with_spin_orbit_eV": 4.92}, "ground_state": {"method": "r²SCAN", "program": "dft", "energy_above_hull_meV_per_atom": 0, "band_gap_eV": 3.99, "magnetic_order": "none"}, "notes_on_the_results": {"notes": ["The gap with spin–orbit coupling is HSE06's, less the 0.01 eV that the coupling takes from the gap in r²SCAN on this structure."]}, "run_times": {"this_property": ["HSE06 single point with band energies (64 atoms, 4 k-points, bands at 7 k-points): 56 s on 32 vCPUs (Intel Xeon).", "r²SCAN+SOC single point with band energies (64 atoms, 8 k-points, with a search for the band edges over many further k-points): 2.3 min on 16 vCPUs (Intel Xeon).", "Together these used 66 vCPU-minutes.", "Of these, the runs added for a study of the band edges with spin–orbit coupling (methods run: r²SCAN+SOC) used 37 vCPU-minutes.", "A calculation may also rest on runs that weren't added for it."]}}